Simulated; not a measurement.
{"formula": "CH10AlFN2O6P2", "space_group": "Cmcm", "property": "point defect", "of": {"defect": "C vacancy"}, "method": {"name": "HSE06 supercell at one k-point, with the atoms held where r²SCAN+rVV10 left them after a search in PBEsol, and corrected for its size", "program": "VASP 6.6.1, with our DFT code for the band gap and the permittivities, and pydefect 0.10.1 for the correction", "known_error": "Seven anion vacancies' levels were 0.5 eV from measured ones on average."}, "notes": ["Charges from +4 to −2 were calculated, in a supercell of 92 atoms whose images lie 9.1 Å apart. There, at one mean-value k-point, away from Γ, VASP relaxed 19 defect structures with PBEsol, and then, with r²SCAN+rVV10, the best at each charge that the defect held. A relaxation stops, often at its first step in the second functional, once it is predicted to gain under 4 meV more in the first or 8 meV in the second, and that gain is counted. One that runs out of steps may have up to 50 meV left. The size correction (after Kumagai and Oba) uses a static permittivity of 4.6 to 5.6 by axis.", "Only the nearest neighbours are listed, so longer bonds may be left out.", "The remaining notes are on the crystal's structure and ground state.", "The gap in r²SCAN+rVV10 is typically 20 to 30% too narrow, by our tests."], "caution": "Some of these results are doubtful; see the notes after them.", "values": {"host_band_gap_eV": 7.34, "stable_charges": [2, 0, -2], "transition_levels": [{"charges": "+2/0", "above_valence_band_eV": 1.59, "below_conduction_band_eV": 5.75}, {"charges": "0/-2", "above_valence_band_eV": 5.97, "below_conduction_band_eV": 1.37}]}, "structure": {"cell": {"a": 16.613, "b": 7.374, "c": 7}, "sites": [["N", "8g", 0.1782, 0.238, 0.25], ["H", "8f", 0, 0.5167, 0.6261], ["H", "8g", 0.1764, 0.3792, 0.25], ["H", "8g", 0.2373, 0.1919, 0.25], ["H", "16h", 0.1477, 0.1944, 0.1301], ["Al", "4a", 0, 0, 0], ["C", "4c", 0, 0.5726, 0.25], ["P", "8g", 0.0885, 0.7166, 0.25], ["O", "8g", 0.1652, 0.6086, 0.25], ["O", "16h", 0.0807, 0.1639, 0.5701], ["F", "4c", 0, 0.0935, 0.25]], "relaxed_in": "r²SCAN+rVV10", "starting_structure": "a measured one from the Crystallography Open Database"}, "ground_state": {"method": "r²SCAN+rVV10", "program": "our DFT code", "energy_above_hull_meV_per_atom": 0, "magnetic_order": "none"}, "notes_on_the_results": {"notes": ["VASP then ran HSE06 on five of the defect's structures and on the perfect cell, with the atoms held. Those are the states that were stable in r²SCAN or might become so, and the hybrid hasn't tested any other charge. The valence-band top is the perfect cell's highest level, moved by r²SCAN's step from its k-point to the true top, and the gap of 7.3 eV is HSE06's by our DFT code.", "As the Fermi level rises through the gap, the defect's charge goes from +2 to 0, then −2. (+2/0) lies 1.59 eV above the valence-band top and 5.75 eV below the conduction-band bottom. It takes more than one electron at once (negative U), and there the charge +1 lies 0.35 eV higher. (0/−2) lies 5.97 eV above the valence-band top and 1.37 eV below the conduction-band bottom. It takes more than one electron at once (negative U), and there the charge −1 lies 0.15 eV higher.", "Counting from the valence-band top, the study from r²SCAN+rVV10's energies, in the same gap, has (+2/0) at 1.51 eV; (0/−2) at 5.89 eV.", "At a charge of +2, its 2 nearest H (at first 1.09 Å away) move about 0.35 Å inwards. At a charge of 0, one H atom nearby moves 1.1 Å, and then has 1 H at 0.74 Å, while one other H atom moves 1.1 Å. At a charge of −2, one H atom nearby moves 1.2 Å, and then has 1 H at 0.76 Å, while one other H atom moves 1.1 Å.", "At a charge of −1, HSE06 leaves a force of 1.4 eV/Å, net of any in the perfect cell, on an atom of a localised state that misses being stable by 0.15 eV, so that state might gain up to some tenths of an eV by relaxing.", "HSE06 often makes so wide a gap too narrow, by a few tenths of an eV or, in the widest, by over 2 eV, so levels may lie further from one edge or both than is given, and one just inside the true gap may be missed."]}, "run_times": {"this_property": ["Our DFT code, r²SCAN single point (46 atoms, 24 k-points): 11 s on 4 vCPUs (AMD EPYC).", "Our DFT code, r²SCAN single point (46 atoms, 90 k-points): 11 s on 16 vCPUs (AMD EPYC).", "Our DFT code, r²SCAN single point with band energies, 2 runs (46 atoms, 24 k-points): 8 s (bands at 18 k-points) and 11 s (bands at 33 k-points) on 16 vCPUs (AMD EPYC).", "Our DFT code, HSE06 single point with band energies (46 atoms, 3×3×3 k-mesh, bands at 2 k-points): 2.1 min on 16 vCPUs (AMD EPYC).", "Our DFT code, r²SCAN single point with band energies (46 atoms, 48 k-points, bands at 4 k-points): 8 s on 16 vCPUs (AMD EPYC).", "Our DFT code, r²SCAN DFPT Γ-point phonons, permittivity and Born charges with their ground state (46 atoms, 24 k-points, further k-points of its own for the field's response): 65 s on 16 vCPUs (AMD EPYC).", "pydefect, finite-size charge corrections, 28 runs: 2 to 4 s each on 4 vCPUs, summing to 74 s.", "Its runs, timed or not, include those on the perfect crystal, and the semilocal search for the defect's structures."]}}